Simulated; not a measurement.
{"formula": "Sc2Zn3Ga2", "space_group": "C2/m", "property": "optical response and colour of a metal", "method": {"name": "r²SCAN", "program": "dft", "known_error": "In our tests on 21 metals, its reflectance near 633 nm missed the measured one by 4 percentage points in the median, but by 19 to 28 in copper, TiN and AuAl₂, and in an earlier test by 38 in VN."}, "notes": ["The spectrum is that of independent particles, without local fields or spin–orbit coupling. The free electrons' damping isn't calculated, but taken as 0.1 eV. The transitions between bands are smeared by 0.1 eV, and their lifetimes, which would smooth peaks and dips, are left out.", "A reflectance is a flat surface's at normal incidence, and the colour is that of its mirror reflection in daylight. They and ε are means over polarisations. The film is free-standing and has that mean ε, and the sunlight is AM1.5G. The sphere is far smaller than the wavelength, and a value for a range is a mean over photon energy. The dip is the lowest clear local minimum from 390 to 750 nm, and its place is only rough.", "The lowest plasmon is taken as the first energy at which ε₁ rises through zero with an ε₂ under 2, or under 5 if that zero is sharp. The strongest peak of energy loss can lie far higher. Over 8 eV ε₁ often grazes zero, so the plasmon can be many eV wide, and another zero could have counted. Its energy hasn't been tested against measurement."], "structure": {"cell": {"a": 9.944, "b": 4.09, "c": 6.377, "beta": 113.63}, "sites": [["Sc", "4i", 0.3486, 0, 0.2329], ["Zn", "2a", 0, 0, 0], ["Zn", "4i", 0.0937, 0, 0.4238], ["Ga", "4i", 0.3516, 0, 0.7665]], "relaxed_in": "r²SCAN", "starting_structure": "a calculated one from the Alexandria database"}, "values": {"unscreened_plasma_energy_of_free_electrons_eV": 4.44, "least_unscreened_plasma_energy_over_polarisations_eV": 3.87, "polarisation_of_plasmon_and_onset": "in the direction in which the crystal conducts best", "lowest_plasmon_eV": 14.04, "interband_onset_eV": null, "reflectance_percent": {"450 nm": 48, "550 nm": 52, "633 nm": 52, "650 nm": 51}, "permittivity_at_633_nm": {"ε1": 2.6, "ε2": 20}, "dip_in_reflectance": {"wavelength_nm": 440, "reflectance_percent": 48}, "interband_ε2": {"0.5 eV": 47, "0.75 eV": 31, "1 eV": 27, "1.25 eV": 26, "1.5 eV": 22, "2 eV": 20, "3 eV": 16, "5 eV": 11}, "colour_CIELAB": {"L*": 77, "a*": -2, "b*": 3, "C*": 3}, "sunlight_absorbed_by_an_opaque_piece_percent": 44, "daylight_through_a_10_nm_film_percent": 24, "width_of_hyperbolic_range_eV": 0.0, "absorption_of_a_small_sphere_in_water_um2_per_um3": {"400 to 700 nm": 14, "700 to 1350 nm": 5.8}, "mean_interband_ε2_from_800_to_2500_nm": 29}, "ground_state": {"method": "r²SCAN", "program": "dft", "energy_above_hull_meV_per_atom": 78, "magnetic_order": "none"}, "notes_on_the_results": {"notes": ["The free electrons' plasma energy is 4.44 eV (4.7 along b, 4.7 at 52° from a and 3.9 at 28° from c). The plasmon is given for light polarised in the direction in which the crystal conducts best. That polarisation's ε₁ first rises through zero at 1.66 eV, but with an ε₂ of 18 that is too damped to count as a plasmon. The lowest zero that is sharp, or has little loss, is the plasmon at 14.04 eV.", "For light polarised in the direction in which the crystal conducts best, the ε₂ of the transitions between bands is already over 1 at 0.3 eV, the lowest energy that is looked at, so no onset is given. A clear window, in which it stays under 1 just above the plasmon, is looked for only where the plasmon lies under 5 eV.", "At 633 nm, by axis, ε is −1.5 + 25i at 52° from a, 2.9 + 18i along b and 6.5 + 19i at 28° from c. Depending on the polarisation, the reflectance runs from 48 to 58%, a contrast of 10 points.", "The absorption of a small sphere of it in water has no strong, clear peak between 0.5 and 5 eV, but rises to 49 μm² per μm³ by 5 eV. The sphere's plasmon needs ε₁ near −3.5 and a small ε₂.", "From 0.98 eV to 3.69 eV, ε₁ is negative for one polarisation and positive for another, and that is the widest of several such stretches. But to count as hyperbolic it has to be larger in size than ε₂ in both, and no such range is 0.05 eV wide. Within that stretch it comes nearest at 2.28 eV, where ε is −6.8 + 20i at 55° from a and 5.7 + 18i at 31° from c."]}, "run_times": {"this_property": ["r²SCAN single point with independent-particle optics (7 atoms, 525 k-points, 90 bands, k·p interpolation between the k-points): 1.7 min on 4 vCPUs (AMD EPYC)."]}}